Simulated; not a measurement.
{"formula": "La2ScZrP4", "space_group": "P2/m", "property": "relaxed structure and formation energy", "method": {"name": "r²SCAN", "program": "dft", "known_error": "On compounds other than oxides and halides in our tests, it missed measured formation enthalpies by 0.06 eV per atom and volumes by 1.6% on average. Its competing phases and elements may have used any of our builds. Put on one zero, their energies agreed within 0.13 meV per atom in nine of ten, but about one magnetic run in fifty ended in another state."}, "notes": ["A learned potential took the relaxation's first steps, and DFT finished it. No distortion of lower symmetry was looked for, except any that an order of spins or orbitals brings, so the crystal may be unstable against one.", "The hull is built from a list of measured and predicted phases of these elements, in the same method. Most of those were relaxed by a learned potential and then loosely by DFT, which in a few left the potential's cell as it was.", "In our tests the cohesive energies of 22 transition metals missed by 0.4 eV per atom on average, and a compound carries its elements' errors in proportion.", "The states at the Fermi level are averaged over about 0.1 eV.", "A label such as La1 counts that element's sites, in the structure's order.", "Our list of phases has no other structure of this formula, so none was compared."], "values": {"formation_energy_eV_per_atom": -1.688, "energy_above_hull_meV_per_atom": 42, "cohesive_energy_eV_per_atom": 5.58, "band_gap_eV": 0.0, "states_at_fermi_level_per_eV_per_atom": 0.23, "unenhanced_sommerfeld_coefficient_mJ_per_K2_per_mol_of_atoms": 0.55, "density_g_per_cm3": 4.91, "volume_Å3_per_atom": 22.75, "magnetic_order": "none", "dimensions_of_bonding": 3, "is_polar": false, "nearest_neighbours_Å": {"Zr–P": 2.71, "Sc–P": 2.72, "La–P": 2.95}, "neighbours": {"La1": "6 P (4 at 2.96 and 2 at 2.97 Å) and 6 La at 3.99 Å [LaP₆ octahedron, angles 85 to 95°]", "La2": "6 P at 2.95 Å and 6 La at 3.99 Å [LaP₆ octahedron, angles 85 to 95°]", "Sc": "6 P (4 at 2.72 and 2 at 2.73 Å) [ScP₆ octahedron, angles 85 to 95°]", "Zr": "6 P (2 at 2.71 and 4 at 2.72 Å) [ZrP₆ octahedron, angles 85 to 95°]", "P1": "1 Zr at 2.71 Å, 2 Sc at 2.72 Å and 3 La (2 at 2.95 and 1 at 2.97 Å)", "P2": "2 Zr at 2.72 Å, 1 Sc at 2.73 Å and 3 La (1 at 2.95 and 2 at 2.96 Å)"}, "shortest_distances_of_other_pairs_Å": {"Sc–Sc": 3.99, "Zr–Zr": 3.99, "Sc–Zr": 3.99}, "lowest_mixture_of_other_formulas": [{"formula": "LaP", "space_group": "Fm-3m", "share_of_atoms": 0.5, "formation_energy_eV_per_atom": -1.823, "structure_is_from": "the Materials Project"}, {"formula": "Sc2ZrP3", "space_group": "Pnma", "share_of_atoms": 0.375, "formation_energy_eV_per_atom": -1.663, "structure_is_from": "Alexandria"}, {"formula": "ZrP", "space_group": "P6_3/mmc", "share_of_atoms": 0.125, "formation_energy_eV_per_atom": -1.557, "structure_is_from": "the Materials Project"}], "energy_above_that_mixture_meV_per_atom": 42}, "structure": {"cell": {"a": 6.913, "b": 3.99, "c": 6.987, "beta": 109.2}, "sites": [["La", "1a", 0, 0, 0], ["La", "1e", 0.5, 0.5, 0], ["Sc", "1f", 0, 0.5, 0.5], ["Zr", "1g", 0.5, 0, 0.5], ["P", "2m", 0.2414, 0, 0.7187], ["P", "2n", 0.2617, 0.5, 0.2811]], "relaxed_in": "r²SCAN", "before_relaxation": {"source": "a calculated one from the Alexandria database", "space_group": "P2/m", "cell": {"a": 6.899, "b": 3.983, "c": 6.972, "beta": 109.22}, "sites": [["La", "1a", 0, 0, 0], ["La", "1e", 0.5, 0.5, 0], ["Sc", "1f", 0, 0.5, 0.5], ["Zr", "1g", 0.5, 0, 0.5], ["P", "2m", 0.2413, 0, 0.7194], ["P", "2n", 0.2609, 0.5, 0.2801]]}}, "notes_on_the_results": {"notes": ["Through its 6 P, La1 shares edges with 6 La, 4 Sc and 2 Zr, and corners with 6 Zr. Through its 6 P, La2 shares edges with 6 La, 2 Sc and 4 Zr, and corners with 6 Sc. Through its 6 P, Sc shares edges with 6 La, 2 Sc and 4 Zr, and corners with 6 La. Through its 6 P, Zr shares edges with 6 La, 4 Sc and 2 Zr, and corners with 6 La.", "The formation energy is relative to double hcp La, hcp Sc (ferromagnetic in r²SCAN, unlike the real metal; the moments lower that metal by about 40 meV per Sc atom), ω-Zr (lower in r²SCAN than its usual form) and black P (measured enthalpies usually start from red P or else from white P, which lies higher).", "No lower state came from starting with parallel or opposed spins."]}, "run_times": {"relaxation_and_ground_state": ["The learned potential PET-MAD, first guess at the structure, which DFT may not use (8 atoms): 12 s on 4 vCPUs (AMD EPYC).", "r²SCAN single point, 8 runs (8 atoms): from 10 s (54 k-points, spin-polarised) to 18 s (180 k-points, spin-polarised, light settings) on 4 vCPUs (AMD EPYC), summing to 1.8 min.", "r²SCAN single point, 5 runs: from 13 s (8 atoms, 480 k-points) to 15 s (16 atoms, 108 k-points, spin-polarised, light settings) on 16 vCPUs (AMD EPYC), summing to 70 s.", "r²SCAN relaxation (8 atoms, 240 k-points, 5 steps): 13 s on 16 vCPUs (AMD EPYC).", "r²SCAN single point with band energies (8 atoms, 250 k-points, bands at 354 k-points): 13 s on 16 vCPUs (AMD EPYC).", "Together these used 34 vCPU-minutes."]}}